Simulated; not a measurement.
{"material": "amorphous SiO₂/largely crystalline HfO₂ with an oxide layer of 50% In and 50% Zr", "family": "dipole layers between amorphous silica and largely crystalline hafnia", "design": {"dopant": "Zr", "codopant": "In", "share": 50}, "added_cations_1e14_per_cm2": {"In": 3.63, "Zr": 3.63}, "method": "Learned potentials made this structure. NEP89 quenched the two films, and PET-MAD relaxed them, and then, with every mass set to 25 u, melted the middle of the stack at 5000 K, held it at 3200 K for 4.5 ps, cooled it to 1400 K in 9 ps and then to 100 K, and relaxed it. r²SCAN at 500 eV (PAW, Γ point, dipole correction) then relaxed it for up to 12 steps, towards 0.12 eV/Å. Atoms tagged 0 stayed where the potentials put them, and those tagged 2 moved as one body. The undoped stacks' and crystalline oxides' values were calculated beforehand in the DFT code, with the same PAW files. A threshold shift is the vacuum step of a blank, which is the same stack with a layer of HfO₂, less this stack's.", "check_against_measurements": "This method missed its check: for six elements, differences between mean shifts were 0.32 V off, where 0.25 was allowed and predicting no change gives 0.44. That supports a large change's direction, and not its size. The other quantities are unchecked. No measured shift was compared for In. No measured shift was compared for Zr.", "limits": "There is no silicon channel, gate metal or fixed charge, and the layer was put at the interface by hand. The potentials have no explicit long-range electrostatics. PET-MAD's energies favour large dipoles more than r²SCAN's do, so it probably exaggerates differences between layers. The slab's free faces can set its gap. The melt's height is fixed by an assumed volume for each oxide, which the added thickness mostly repeats.", "note": "This is one small glass. Its step scatters from glass to glass by 0.6 to 1.2 V, depending on the layer, so only the mean of many is a prediction. A state's shares are as the DFT code divides it among the atoms, and another division would give other shares.", "zero_of_the_shifts": "The blank only adds HfO₂ to HfO₂, which should shift nothing, yet its vacuum step lies 0.26 ± 0.05 V from that of the stack with no layer, for an unknown cause. So the zero of these shifts is unsure by about that much, and those from the blank were mostly more negative than the measured ones. This layer's mean shift is negative from the blank and positive from the stack with no layer, so the calculation doesn't show which way it moves a threshold.", "threshold_shift_of_all_cells_V": {"mean": -0.121, "standard_error": 0.066, "cells": 128, "mean_from_the_stack_with_no_layer": 0.144}, "r2SCAN": {"vacuum_step_hafnia_less_silica_eV": -1.793, "slab_gap_eV": 3.581, "highest_filled_state_shares": {"O": 0.93, "Si": 0.0, "Hf": 0.04, "In": 0.01, "Zr": 0.02}, "lowest_empty_state_shares": {"O": 0.5, "Si": 0.03, "Hf": 0.04, "In": 0.31, "Zr": 0.13}, "threshold_shift_V": 0.365, "largest_force_left_eV_per_angstrom": 0.61, "dopants": {"In": {"effective_coordination_number": 5.38, "oxygen_bond_angstrom": 2.168, "share_of_its_oxygens_on_Si": 0.41, "share_of_its_oxygens_on_Hf": 0.59}, "Zr": {"effective_coordination_number": 5.59, "oxygen_bond_angstrom": 2.113, "share_of_its_oxygens_on_Si": 0.26, "share_of_its_oxygens_on_Hf": 0.63}}, "Si_O_Si_bridges": 41, "oxygens_on_one_Si": 14, "O_O_bonds": 0}, "structure_from_the_learned_potentials": {"cell_angstrom": [10.5, 10.5, 29.0], "elements": "O Si Si Si O O O Si O O O Si Si O Si O Si Si Si O Si O O Si O O O Si Si O O O O O Si O O Si O O Si O O O O Si O O Si O O O O Si O Si O O O Si Si O O Si O O O O O O O O O O O O O O O Hf O O O Hf O O O Hf O O Hf O Hf O O O O Hf O O O Hf O O Hf O O Hf Hf Hf O O O Hf O Hf O O O O O Hf Hf Hf Hf O O O Hf Hf O O Hf O O O Hf Hf Hf O Hf O O O O In O In O Zr O In O O Zr O In Zr O O O O O O O Zr", "tags": "0011110000011011100100011010011000111010011111001101010011111000110111101221211111121212122121112112222112212112212122121212211112221222112122211111111111111111111111", "positions_angstrom": [[3.377, 3.662, 5.976], [4.443, 4.417, 6.96], [7.179, 6.611, 9.156], [1.463, 4.407, 15.281], [5.373, 3.715, 15.127], [4.49, 6.761, 11.759], [4.053, 10.207, 8.425], [3.452, 9.07, 7.422], [10.32, 10.194, 5.79], [0.429, 7.787, 7.073], [9.6, 4.135, 7.288], [0.637, 9.585, 13.407], [4.725, 0.339, 9.786], [0.727, 4.237, 5.332], [3.313, 0.338, 12.445], [4.117, 10.196, 11.171], [0.551, 7.463, 11.525], [1.226, 7.245, 8.421], [0.24, 4.218, 8.406], [1.904, 6.893, 12.19], [5.361, 7.169, 6.904], [0.87, 9.965, 8.245], [9.397, 2.346, 5.299], [5.488, 5.473, 11.54], [0.919, 1.273, 9.949], [4.699, 8.564, 6.518], [8.141, 2.194, 10.741], [9.644, 3.925, 5.701], [10.428, 0.563, 8.92], [3.657, 5.298, 13.702], [9.052, 0.044, 9.617], [4.219, 6.012, 6.837], [7.773, 5.666, 7.932], [6.551, 6.678, 5.912], [1.436, 2.312, 11.064], [4.195, 0.766, 13.705], [9.949, 3.904, 9.793], [0.819, 9.331, 6.745], [2.165, 5.64, 16.058], [2.749, 7.837, 8.26], [1.814, 3.294, 6.179], [8.152, 7.685, 9.844], [2.526, 1.68, 12.028], [2.159, 9.858, 12.997], [10.26, 0.354, 13.928], [3.336, 6.742, 12.94], [6.019, 4.172, 6.568], [0.948, 5.666, 8.518], [7.816, 0.621, 10.524], [6.371, 0.301, 9.821], [9.992, 1.498, 7.666], [6.612, 5.733, 10.422], [1.41, 1.772, 5.769], [3.826, 3.403, 9.94], [2.364, 9.515, 6.294], [7.235, 5.285, 6.422], [0.018, 8.999, 11.956], [2.247, 3.529, 10.345], [0.713, 7.65, 9.934], [9.282, 3.286, 11.161], [5.168, 5.104, 14.355], [4.112, 3.984, 8.485], [5.928, 7.349, 8.432], [10.37, 1.303, 6.085], [4.667, 4.165, 11.083], [0.112, 2.685, 11.904], [1.483, 3.366, 7.777], [7.588, 8.354, 13.786], [4.299, 1.879, 9.838], [6.954, 1.372, 17.923], [6.166, 5.24, 13.028], [8.346, 4.826, 5.306], [8.679, 1.517, 20.002], [3.449, 5.258, 21.884], [10.448, 0.008, 21.88], [5.056, 3.723, 19.356], [6.948, 7.786, 21.693], [1.689, 8.981, 19.681], [7.428, 3.846, 17.887], [3.381, 7.702, 19.616], [5.278, 6.955, 20.043], [1.623, 6.453, 19.972], [0.568, 4.808, 13.981], [10.449, 3.784, 23.269], [3.375, 6.529, 17.998], [8.697, 2.491, 23.64], [9.966, 4.37, 18.84], [1.698, 1.121, 22.163], [9.892, 1.607, 17.836], [5.197, 7.743, 23.649], [3.449, 3.783, 23.266], [10.398, 9.524, 18.005], [5.2, 1.12, 22.163], [8.364, 9.397, 16.254], [3.596, 9.958, 16.266], [5.513, 6.363, 15.346], [3.447, 2.532, 21.68], [8.588, 0.007, 18.422], [5.249, 1.25, 20.014], [1.702, 4.931, 23.7], [3.448, 0.005, 21.877], [8.698, 6.376, 22.18], [1.698, 2.49, 23.634], [1.669, 1.329, 19.936], [9.232, 5.324, 13.801], [8.699, 10.187, 23.697], [10.449, 5.26, 21.888], [7.127, 7.689, 19.559], [10.447, 9.04, 23.276], [2.058, 10.145, 17.907], [5.464, 1.278, 15.999], [5.198, 2.49, 23.635], [10.441, 2.536, 21.682], [8.873, 5.19, 17.28], [5.199, 4.93, 23.699], [10.435, 7.969, 19.587], [10.439, 7.787, 21.694], [8.696, 7.744, 23.655], [10.405, 6.701, 17.844], [6.947, 2.534, 21.681], [7.536, 6.778, 17.664], [8.698, 1.124, 22.166], [6.697, 2.656, 19.535], [5.2, 6.372, 22.177], [6.95, 3.783, 23.268], [8.791, 9.123, 19.884], [3.918, 9.366, 18.696], [1.977, 3.687, 18.923], [5.284, 10.453, 17.611], [3.448, 9.039, 23.272], [6.95, 5.259, 21.885], [1.7, 10.186, 23.694], [0.04, 2.592, 19.462], [5.197, 10.186, 23.695], [1.696, 7.744, 23.647], [8.7, 4.932, 23.701], [3.512, 2.482, 19.527], [1.592, 5.456, 18.093], [6.948, 9.038, 23.275], [1.877, 8.371, 16.897], [1.698, 6.373, 22.177], [6.949, 0.006, 21.88], [3.446, 7.784, 21.692], [8.745, 6.601, 20.098], [8.25, 4.296, 15.412], [8.215, 10.347, 14.205], [0.288, 3.995, 16.408], [10.33, 8.232, 16.271], [3.572, 1.359, 17.857], [6.898, 2.79, 16.154], [2.313, 3.059, 15.062], [10.371, 1.861, 15.779], [1.526, 0.775, 16.214], [0.472, 8.346, 14.382], [7.131, 7.655, 15.788], [5.568, 8.651, 16.522], [8.271, 8.252, 11.78], [3.659, 7.8, 16.112], [8.316, 1.648, 15.223], [6.751, 9.463, 18.65], [9.028, 6.615, 15.507], [8.626, 4.225, 12.271], [9.746, 6.662, 12.165], [3.487, 7.807, 14.137], [7.853, 10.335, 11.967], [3.474, 1.394, 15.461]]}, "structure_after_r2SCAN": {"cell_angstrom": [10.5, 10.5, 29.0], "elements": "O Si Si Si O O O Si O O O Si Si O Si O Si Si Si O Si O O Si O O O Si Si O O O O O Si O O Si O O Si O O O O Si O O Si O O O O Si O Si O O O Si Si O O Si O O O O O O O O O O O O O O O Hf O O O Hf O O O Hf O O Hf O Hf O O O O Hf O O O Hf O O Hf O O Hf Hf Hf O O O Hf O Hf O O O O O Hf Hf Hf Hf O O O Hf Hf O O Hf O O O Hf Hf Hf O Hf O O O O In O In O Zr O In O O Zr O In Zr O O O O O O O Zr", "tags": "0011110000011011100100011010011000111010011111001101010011111000110111101221211111121212122121112112222112212112212122121212211112221222112122211111111111111111111111", "positions_angstrom": [[3.377, 3.662, 5.976], [4.443, 4.417, 6.96], [7.181, 6.584, 9.151], [1.801, 4.416, 14.713], [5.411, 3.505, 15.058], [4.76, 6.604, 11.583], [4.053, 10.207, 8.425], [3.452, 9.07, 7.422], [10.32, 10.194, 5.79], [0.429, 7.787, 7.073], [9.6, 4.135, 7.288], [0.995, 9.555, 13.338], [4.772, 0.318, 9.75], [0.727, 4.237, 5.332], [3.517, 0.413, 12.371], [4.177, 10.13, 11.108], [0.793, 7.553, 11.46], [1.226, 7.245, 8.421], [0.24, 4.218, 8.406], [2.245, 7.031, 11.9], [5.361, 7.169, 6.904], [0.87, 9.965, 8.245], [9.397, 2.346, 5.299], [5.656, 5.253, 11.432], [0.918, 1.305, 9.912], [4.699, 8.564, 6.518], [8.157, 2.222, 10.814], [9.644, 3.925, 5.701], [10.428, 0.563, 8.92], [3.801, 5.262, 13.584], [9.067, 0.056, 9.643], [4.219, 6.012, 6.837], [7.773, 5.666, 7.932], [6.551, 6.678, 5.912], [1.452, 2.305, 11.04], [4.59, 1.069, 13.36], [9.989, 3.857, 9.79], [0.819, 9.331, 6.745], [2.424, 5.377, 15.842], [2.749, 7.837, 8.26], [1.814, 3.294, 6.179], [8.101, 7.67, 9.89], [2.532, 1.604, 11.95], [2.538, 9.976, 13.235], [10.53, 0.188, 13.98], [3.6, 6.705, 12.724], [6.019, 4.172, 6.568], [0.948, 5.666, 8.518], [7.85, 0.646, 10.569], [6.413, 0.341, 9.846], [9.992, 1.498, 7.666], [6.746, 5.502, 10.296], [1.41, 1.772, 5.769], [3.827, 3.35, 9.908], [2.364, 9.515, 6.294], [7.235, 5.285, 6.422], [0.404, 9.133, 11.851], [2.265, 3.532, 10.35], [0.674, 7.7, 9.869], [9.333, 3.293, 11.172], [5.294, 4.918, 14.233], [4.112, 3.984, 8.485], [5.928, 7.349, 8.432], [10.37, 1.303, 6.085], [4.738, 3.999, 11.053], [0.144, 2.648, 11.931], [1.483, 3.366, 7.777], [7.932, 8.326, 13.764], [4.259, 1.825, 9.774], [7.64, 1.399, 17.51], [6.263, 4.937, 12.918], [8.346, 4.826, 5.306], [9.49, 1.546, 19.608], [4.267, 5.236, 21.488], [11.266, -0.015, 21.485], [5.916, 3.762, 19.017], [7.766, 7.764, 21.298], [2.492, 8.97, 19.328], [8.299, 3.794, 17.602], [4.193, 7.749, 19.209], [6.047, 6.948, 19.654], [2.462, 6.47, 19.652], [1.213, 5.05, 13.36], [11.267, 3.762, 22.874], [4.035, 6.663, 17.526], [9.515, 2.468, 23.245], [10.971, 4.329, 18.18], [2.517, 1.099, 21.768], [10.585, 1.653, 17.381], [6.016, 7.721, 23.253], [4.267, 3.761, 22.87], [11.166, 9.618, 17.732], [6.018, 1.098, 21.768], [8.994, 9.515, 16.118], [4.356, 10.087, 15.862], [5.704, 6.201, 15.17], [4.265, 2.51, 21.284], [9.286, -0.008, 17.994], [6.05, 1.269, 19.67], [2.52, 4.909, 23.304], [4.267, -0.017, 21.482], [9.517, 6.354, 21.785], [2.516, 2.468, 23.238], [2.485, 1.274, 19.39], [9.783, 5.278, 13.681], [9.517, 10.165, 23.302], [11.268, 5.238, 21.492], [7.89, 7.704, 19.193], [11.266, 9.018, 22.88], [2.793, 10.195, 17.573], [6.502, 0.996, 15.278], [6.017, 2.467, 23.24], [11.259, 2.514, 21.287], [9.558, 5.257, 16.993], [6.017, 4.908, 23.303], [11.201, 8.03, 19.241], [11.258, 7.765, 21.299], [9.514, 7.722, 23.26], [11.114, 6.773, 17.561], [7.765, 2.512, 21.285], [8.14, 6.726, 17.388], [9.516, 1.101, 21.77], [7.527, 2.628, 19.18], [6.019, 6.35, 21.781], [7.768, 3.76, 22.873], [9.515, 9.112, 19.493], [4.672, 9.421, 18.241], [2.848, 3.699, 18.571], [6.105, 10.406, 17.093], [4.267, 9.017, 22.877], [7.769, 5.237, 21.49], [2.518, 10.164, 23.299], [0.858, 2.518, 18.987], [6.016, 10.163, 23.3], [2.514, 7.722, 23.252], [9.519, 4.91, 23.306], [4.405, 2.517, 19.119], [2.334, 5.474, 17.853], [7.767, 9.016, 22.879], [2.504, 8.526, 16.458], [2.517, 6.351, 21.782], [7.768, -0.017, 21.485], [4.264, 7.761, 21.296], [9.536, 6.559, 19.695], [8.095, 4.823, 15.182], [8.265, 10.488, 14.293], [0.178, 4.092, 15.308], [10.882, 8.301, 16.018], [4.677, 1.572, 17.343], [7.469, 2.885, 15.819], [2.455, 2.944, 14.639], [11.047, 1.832, 15.289], [2.304, 0.964, 16.065], [0.945, 8.182, 14.119], [7.549, 7.152, 15.426], [6.292, 8.551, 16.103], [8.49, 8.301, 11.755], [4.288, 7.951, 15.744], [8.899, 2.001, 14.836], [7.43, 9.478, 18.34], [9.661, 6.646, 15.298], [8.804, 4.35, 12.237], [10.015, 6.768, 12.14], [3.941, 7.82, 13.818], [7.964, 10.348, 12.001], [4.15, 1.607, 15.203]]}, "run_times": ["melt and quench of 2 cells with the learned potential PET-MAD, 64 runs (166 atoms): 2,356 to 4,833 s each on 4 vCPUs (AMD EPYC, Intel Xeon).", "r²SCAN relaxation, 128 runs (166 atoms): 92 to 1,070 s each on 16 vCPUs (AMD EPYC, Intel Xeon).", "HSE06 single point, 4 runs (166 atoms): 469 to 972 s each on 16 vCPUs (AMD EPYC, Intel Xeon)."]}